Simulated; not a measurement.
{"material": "amorphous SiO₂/largely crystalline HfO₂ with an oxide layer of 75% Th and 25% Sr", "family": "dipole layers between amorphous silica and largely crystalline hafnia", "design": {"dopant": "Sr", "codopant": "Th", "share": 75}, "added_cations_1e14_per_cm2": {"Sr": 1.81, "Th": 5.44}, "method": "Learned potentials made this structure. NEP89 quenched the two films, and PET-MAD relaxed them, and then, with every mass set to 25 u, melted the middle of the stack at 5000 K, held it at 3200 K for 4.5 ps, cooled it to 1400 K in 9 ps and then to 100 K, and relaxed it. r²SCAN at 500 eV (PAW, Γ point, dipole correction) then relaxed it for up to 12 steps, towards 0.12 eV/Å. Atoms tagged 0 stayed where the potentials put them, and those tagged 2 moved as one body. The undoped stacks' and crystalline oxides' values were calculated beforehand in the DFT code, with the same PAW files. A threshold shift is the vacuum step of a blank, which is the same stack with a layer of HfO₂, less this stack's.", "check_against_measurements": "This method missed its check: for six elements, differences between mean shifts were 0.32 V off, where 0.25 was allowed and predicting no change gives 0.44. That supports a large change's direction, and not its size. The other quantities are unchecked. Measured with Sr alone, in other stacks: the most negative of five caps of unknown dose (Kirsch et al., Applied Physics Letters, 2008), whose shifts were 0.25 to 0.6 V in size (Sivasubramani et al., VLSI Symposium 2007). No measured shift was compared for Th.", "limits": "There is no silicon channel, gate metal or fixed charge, and the layer was put at the interface by hand. The potentials have no explicit long-range electrostatics. PET-MAD's energies favour large dipoles more than r²SCAN's do, so it probably exaggerates differences between layers. The slab's free faces can set its gap. The melt's height is fixed by an assumed volume for each oxide, which the added thickness mostly repeats.", "note": "This is one small glass. Its step scatters from glass to glass by 0.6 to 1.2 V, depending on the layer, so only the mean of many is a prediction. A state's shares are as the DFT code divides it among the atoms, and another division would give other shares.", "zero_of_the_shifts": "The blank only adds HfO₂ to HfO₂, which should shift nothing, yet its vacuum step lies 0.26 ± 0.05 V from that of the stack with no layer, for an unknown cause. So the zero of these shifts is unsure by about that much, and those from the blank were mostly more negative than the measured ones.", "threshold_shift_of_all_cells_V": {"mean": -0.555, "standard_error": 0.072, "cells": 128, "mean_from_the_stack_with_no_layer": -0.291}, "r2SCAN": {"vacuum_step_hafnia_less_silica_eV": 0.329, "slab_gap_eV": 3.591, "highest_filled_state_shares": {"O": 0.93, "Si": 0.0, "Hf": 0.06, "Th": 0.0, "Sr": 0.0}, "lowest_empty_state_shares": {"O": 0.68, "Si": 0.22, "Hf": 0.0, "Th": 0.07, "Sr": 0.02}, "threshold_shift_V": -1.744, "largest_force_left_eV_per_angstrom": 0.11, "dopants": {"Sr": {"effective_coordination_number": 6.07, "oxygen_bond_angstrom": 2.525, "share_of_its_oxygens_on_Si": 0.93, "share_of_its_oxygens_on_Hf": 0.07}, "Th": {"effective_coordination_number": 5.73, "oxygen_bond_angstrom": 2.34, "share_of_its_oxygens_on_Si": 0.66, "share_of_its_oxygens_on_Hf": 0.41}}, "Si_O_Si_bridges": 37, "oxygens_on_one_Si": 22, "O_O_bonds": 0}, "structure_from_the_learned_potentials": {"cell_angstrom": [10.5, 10.5, 29.0], "elements": "O O O O O Si Si O Si Si Si O Si Si O O O Si O Si Si O O Si Si Si O O O O O Si O O O O O O O O Si O O O Si O O O O O O O O Si O O O Si Si O Si Si Si O Si O Si O O O O O Hf O O O Hf O Hf O O O O O O O Hf O O O Hf Hf O O O O Hf O O O O O O Hf Hf O Hf O Hf O O Hf O O Hf Hf O O Hf O Hf O Hf O Hf O Hf O O Hf O Hf O O Hf O O O O O O O Hf Hf O O O Th Th O O O Th Sr O O O O O O Th Th Th O O Sr", "tags": "1010110000001111001011010011000100110011101000010101110010110100101101102112222212121122122122212121111111122221112221122112111222121212212112111111111111111111111111", "positions_angstrom": [[0.505, 7.804, 11.144], [6.463, 9.793, 5.06], [6.672, 5.821, 9.952], [7.145, 3.904, 5.441], [8.578, 7.994, 17.775], [9.358, 0.656, 8.814], [5.062, 9.721, 5.898], [4.737, 3.018, 5.984], [2.286, 0.317, 5.978], [1.471, 7.931, 7.247], [6.609, 5.971, 8.333], [3.157, 4.156, 7.714], [0.639, 5.528, 14.145], [7.344, 3.788, 16.843], [1.274, 8.045, 8.814], [1.726, 2.933, 15.092], [5.326, 6.929, 7.959], [5.747, 4.28, 6.176], [4.592, 9.8, 12.183], [3.699, 2.698, 7.174], [1.786, 7.372, 10.181], [5.107, 1.899, 10.902], [3.79, 0.089, 5.342], [7.786, 8.685, 16.512], [8.681, 3.822, 6.009], [6.807, 9.943, 8.327], [7.935, 5.261, 12.22], [6.477, 7.42, 12.395], [4.597, 8.189, 5.788], [6.177, 4.528, 7.727], [0.676, 4.201, 8.353], [3.827, 1.827, 9.935], [8.748, 3.639, 7.629], [8.982, 10.395, 5.121], [3.042, 8.216, 10.746], [9.156, 4.317, 10.09], [1.889, 9.407, 6.689], [8.011, 6.479, 7.612], [9.944, 2.023, 9.509], [7.705, 0.854, 8.697], [2.182, 4.351, 9.037], [4.516, 2.015, 8.393], [3.732, 7.626, 18.272], [9.978, 0.842, 7.337], [9.97, 1.032, 5.721], [5.452, 10.163, 7.437], [8.366, 7.775, 5.298], [2.695, 3.088, 9.986], [2.732, 6.909, 6.994], [9.189, 9.476, 12.198], [0.962, 0.732, 5.114], [10.059, 4.368, 14.743], [3.108, 0.387, 10.173], [9.59, 8.648, 10.871], [9.45, 2.54, 5.362], [2.49, 1.681, 6.851], [8.505, 7.476, 10.608], [7.912, 9.303, 5.639], [3.173, 9.747, 11.381], [6.516, 9.403, 9.786], [9.066, 6.73, 6.353], [7.371, 6.55, 11.356], [4.341, 6.862, 6.649], [4.889, 5.607, 5.744], [0.151, 2.794, 15.038], [9.337, 5.275, 5.671], [9.807, 3.552, 8.866], [8.593, 3.816, 17.956], [0.046, 7.358, 6.683], [2.175, 5.789, 9.846], [0.781, 4.888, 12.655], [7.828, 9.237, 7.273], [9.435, 9.376, 22.4], [6.008, 4.363, 19.156], [6.545, 5.174, 16.782], [0.048, 0.626, 22.12], [6.767, 7.625, 23.491], [5.616, 2.376, 23.93], [4.176, 2.374, 22.411], [2.807, 9.367, 23.873], [4.189, 0.587, 18.399], [0.363, 5.876, 23.936], [7.76, 3.392, 15.309], [5.616, 5.879, 23.93], [1.209, 3.858, 17.872], [9.204, 2.424, 20.214], [6.768, 4.126, 23.496], [2.806, 5.87, 23.884], [3.917, 5.944, 20.25], [0.049, 4.124, 22.124], [9.433, 2.376, 22.403], [2.395, 7.477, 19.833], [2.77, 0.624, 21.925], [5.296, 4.124, 22.114], [2.807, 2.366, 23.889], [9.012, 0.727, 18.152], [9.434, 5.876, 22.399], [3.852, 2.374, 20.261], [0.364, 2.373, 23.94], [4.14, 2.738, 16.592], [6.626, 2.088, 19.796], [1.466, 9.34, 19.824], [3.619, 4.229, 18.426], [4.934, 2.533, 18.467], [7.793, 3.973, 19.853], [3.912, 5.834, 16.462], [4.986, 5.849, 18.225], [5.297, 7.622, 22.105], [4.179, 5.872, 22.41], [2.773, 7.612, 21.924], [8.055, 2.379, 23.868], [7.884, 7.744, 19.757], [1.284, 0.809, 18.148], [8.58, 5.87, 20.145], [1.516, 7.621, 23.51], [1.514, 4.121, 23.516], [8.024, 4.126, 21.911], [9.197, 9.299, 20.204], [2.728, 4.058, 16.471], [8.023, 0.63, 21.911], [6.764, 0.626, 23.494], [1.264, 5.855, 20.123], [2.599, 0.62, 19.786], [8.055, 9.376, 23.861], [10.468, 2.357, 18.433], [1.307, 2.385, 20.056], [5.061, 9.232, 18.427], [2.771, 4.113, 21.932], [0.365, 9.373, 23.937], [4.18, 9.372, 22.402], [1.941, 10.01, 12.381], [1.516, 0.622, 23.512], [1.3, 9.13, 15.903], [0.052, 7.626, 22.116], [2.269, 4.187, 19.908], [5.616, 9.376, 23.924], [8.056, 5.88, 23.863], [3.955, 9.336, 20.243], [8.026, 7.624, 21.908], [1.334, 7.452, 17.889], [10.295, 6.928, 14.072], [5.294, 0.626, 22.109], [7.9, 0.603, 19.833], [2.698, 7.53, 16.317], [7.871, 2.025, 11.648], [10.013, 2.101, 16.341], [1.787, 5.719, 15.265], [0.645, 9.022, 13.848], [0.13, 9.352, 17.939], [4.353, 8.859, 16.289], [9.971, 1.929, 13.819], [9.657, 9.789, 9.637], [6.822, 0.081, 11.772], [6.77, 3.15, 9.779], [2.954, 7.996, 14.209], [6.636, 2.333, 17.205], [6.966, 7.795, 15.461], [6.198, 7.361, 18.74], [9.022, 9.503, 15.749], [6.617, 0.017, 13.994], [7.901, 1.092, 15.727], [9.495, 3.53, 12.2], [5.106, 8.606, 14.228], [6.656, 9.564, 19.719], [6.77, 9.875, 17.014], [7.882, 5.814, 14.636]]}, "structure_after_r2SCAN": {"cell_angstrom": [10.5, 10.5, 29.0], "elements": "O O O O O Si Si O Si Si Si O Si Si O O O Si O Si Si O O Si Si Si O O O O O Si O O O O O O O O Si O O O Si O O O O O O O O Si O O O Si Si O Si Si Si O Si O Si O O O O O Hf O O O Hf O Hf O O O O O O O Hf O O O Hf Hf O O O O Hf O O O O O O Hf Hf O Hf O Hf O O Hf O O Hf Hf O O Hf O Hf O Hf O Hf O Hf O O Hf O Hf O O Hf O O O O O O O Hf Hf O O O Th Th O O O Th Sr O O O O O O Th Th Th O O Sr", "tags": "1010110000001111001011010011000100110011101000010101110010110100101101102112222212121122122122212121111111122221112221122112111222121212212112111111111111111111111111", "positions_angstrom": [[0.44, 7.763, 11.108], [6.463, 9.793, 5.06], [6.627, 5.796, 9.938], [7.145, 3.904, 5.441], [8.393, 7.763, 17.629], [9.342, 0.658, 8.814], [5.062, 9.721, 5.898], [4.737, 3.018, 5.984], [2.286, 0.317, 5.978], [1.471, 7.931, 7.247], [6.609, 5.971, 8.333], [3.157, 4.156, 7.714], [0.528, 5.398, 14.015], [7.187, 3.603, 16.687], [1.261, 8.041, 8.807], [1.628, 2.751, 14.911], [5.326, 6.929, 7.959], [5.747, 4.28, 6.176], [4.477, 9.794, 12.144], [3.699, 2.698, 7.174], [1.744, 7.349, 10.174], [5.058, 1.849, 10.889], [3.79, 0.089, 5.342], [7.604, 8.493, 16.393], [8.681, 3.822, 6.009], [6.807, 9.943, 8.327], [7.856, 5.217, 12.178], [6.397, 7.413, 12.293], [4.597, 8.189, 5.788], [6.177, 4.528, 7.727], [0.676, 4.201, 8.353], [3.792, 1.796, 9.914], [8.748, 3.639, 7.629], [8.982, 10.395, 5.121], [2.989, 8.201, 10.733], [9.103, 4.329, 10.052], [1.889, 9.407, 6.689], [8.011, 6.479, 7.612], [9.932, 2.026, 9.506], [7.692, 0.855, 8.677], [2.178, 4.341, 9.034], [4.516, 2.015, 8.393], [3.556, 7.398, 18.125], [9.978, 0.842, 7.337], [9.97, 1.032, 5.721], [5.452, 10.163, 7.437], [8.366, 7.775, 5.298], [2.68, 3.067, 9.965], [2.732, 6.909, 6.994], [9.111, 9.416, 12.146], [0.962, 0.732, 5.114], [9.973, 4.183, 14.573], [3.061, 0.358, 10.093], [9.523, 8.61, 10.822], [9.45, 2.54, 5.362], [2.49, 1.681, 6.851], [8.462, 7.421, 10.545], [7.912, 9.303, 5.639], [3.067, 9.748, 11.335], [6.506, 9.361, 9.758], [9.066, 6.73, 6.353], [7.328, 6.516, 11.328], [4.341, 6.862, 6.649], [4.889, 5.607, 5.744], [0.06, 2.599, 14.895], [9.337, 5.275, 5.671], [9.796, 3.564, 8.865], [8.434, 3.602, 17.798], [0.046, 7.358, 6.683], [2.168, 5.778, 9.83], [0.718, 4.806, 12.518], [7.828, 9.237, 7.273], [9.207, 9.143, 22.243], [5.841, 4.143, 19.003], [6.392, 4.989, 16.64], [-0.18, 0.394, 21.964], [6.539, 7.393, 23.334], [5.387, 2.143, 23.774], [3.948, 2.142, 22.254], [2.579, 9.135, 23.716], [3.995, 0.366, 18.252], [0.135, 5.644, 23.78], [7.66, 3.228, 15.164], [5.388, 5.647, 23.774], [1.065, 3.617, 17.708], [8.999, 2.19, 20.06], [6.539, 3.894, 23.34], [2.578, 5.638, 23.728], [3.723, 5.714, 20.091], [-0.179, 3.892, 21.967], [9.204, 2.144, 22.246], [2.203, 7.234, 19.683], [2.542, 0.392, 21.769], [5.068, 3.892, 21.958], [2.579, 2.134, 23.732], [8.833, 0.523, 17.978], [9.206, 5.644, 22.242], [3.648, 2.156, 20.098], [0.136, 2.141, 23.783], [3.974, 2.5, 16.421], [6.436, 1.841, 19.589], [1.269, 9.105, 19.676], [3.465, 4.012, 18.258], [4.755, 2.302, 18.307], [7.616, 3.755, 19.695], [3.775, 5.638, 16.299], [4.822, 5.633, 18.073], [5.069, 7.39, 21.948], [3.95, 5.64, 22.253], [2.545, 7.38, 21.768], [7.826, 2.147, 23.712], [7.675, 7.524, 19.618], [1.092, 0.582, 18.015], [8.388, 5.648, 19.993], [1.287, 7.389, 23.353], [1.286, 3.888, 23.359], [7.795, 3.893, 21.755], [8.997, 9.073, 20.034], [2.606, 3.855, 16.323], [7.795, 0.398, 21.754], [6.536, 0.394, 23.337], [1.084, 5.609, 19.966], [2.399, 0.396, 19.635], [7.826, 9.144, 23.704], [10.307, 2.145, 18.293], [1.104, 2.169, 19.921], [4.87, 9.018, 18.301], [2.543, 3.881, 21.775], [0.136, 9.141, 23.781], [3.952, 9.14, 22.246], [1.809, 10.03, 12.282], [1.288, 0.39, 23.355], [1.149, 8.958, 15.829], [-0.177, 7.394, 21.959], [2.101, 3.953, 19.744], [5.388, 9.143, 23.767], [7.827, 5.647, 23.706], [3.756, 9.11, 20.09], [7.797, 7.391, 21.752], [1.155, 7.214, 17.745], [10.161, 6.783, 13.979], [5.066, 0.394, 21.952], [7.717, 0.378, 19.677], [2.522, 7.328, 16.204], [7.785, 1.986, 11.592], [9.918, 1.9, 16.186], [1.643, 5.554, 15.157], [0.56, 8.903, 13.753], [-0.057, 9.122, 17.815], [4.177, 8.665, 16.167], [9.896, 1.741, 13.669], [9.636, 9.768, 9.6], [6.692, 0.048, 11.745], [6.698, 3.177, 9.817], [2.753, 7.86, 14.067], [6.453, 2.163, 17.024], [6.78, 7.605, 15.342], [6.016, 7.154, 18.577], [8.849, 9.294, 15.623], [6.506, -0.148, 13.927], [7.792, 0.907, 15.644], [9.426, 3.413, 12.14], [4.942, 8.464, 14.13], [6.458, 9.344, 19.592], [6.598, 9.679, 16.904], [7.832, 5.671, 14.603]]}, "run_times": ["melt and quench of 2 cells with the learned potential PET-MAD, 64 runs (166 atoms): 2,112 to 5,669 s each on 4 vCPUs (AMD EPYC, Intel Xeon).", "r²SCAN relaxation, 128 runs (166 atoms): 172 to 1,540 s each on 16 vCPUs (AMD EPYC, Intel Xeon).", "HSE06 single point, 4 runs (166 atoms): 456 to 964 s each on 16 vCPUs (AMD EPYC, Intel Xeon)."]}